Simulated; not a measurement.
{"formula": "Mg30MnVO32", "space_group": "P4/mmm", "property": "orbital make-up of the electronic states", "method": {"name": "r²SCAN+U (U = 1.7 eV on Mn and 1 eV on V), with Löwdin's projections of the states", "program": "our DFT code", "known_error": "In our tests on eleven compounds of Cr to Ni, VASP's U, which acts on other orbitals than our DFT code's, gave the d states 1 to 9 points more of the valence edge, in one made the lowest empty state another band's, and moved the d states' centre up by up to 0.4 eV and the anion's p down by up to 0.6 in the five where those were compared, while another choice of orbitals often changes a share by 10 to 60% of itself."}, "notes": ["Our DFT code projects the states on free atoms' orbitals, made orthogonal by Löwdin's method, and our own script averages over energy, so counts and shares are approximate.", "A shell's centre is the mean energy of the middle 80% of its filled states, over all its element's atoms, and its marks are the means around their 10% and 90% points. Its count includes its share of the bonds, so a formally empty shell has one too.", "What a shell has below the lowest energy that is counted, as in the 2s bands of N, O and F, is left out, so its count can be short.", "Energies are from the valence-band top, and states are counted down to −12 eV. A shell may have gaps between its marks, so its centre is a mean and needn't be a level. Weight in a distant band can pull a mark far out, and the centre too.", "The U lowers the filled states of the shell that it acts on and raises the empty ones, so these figures depend on its size.", "The shares of the highest filled and the lowest empty state are means over any states that are degenerate with them. Those within 0.3 eV can differ, since a flatter band nearby can outweigh that state.", "The remaining notes are on the crystal's structure and ground state.", "In our tests on oxides, the gap in r²SCAN with a U missed measured ones by 0.5 eV on average, and was about as often too wide as too narrow.", "r²SCAN+U can choose the wrong magnetic order, or give one to a crystal that really has none."], "caution": "Some of these results are doubtful; see the notes after them.", "structure": {"cell": {"a": 8.437, "c": 8.438}, "sites": [["Mg", "1a", 0, 0, 0], ["Mg", "1b", 0, 0, 0.5], ["Mg", "2e", 0, 0.5, 0.5], ["Mg", "2f", 0, 0.5, 0], ["Mg", "4j", 0.249, 0.249, 0], ["Mg", "4k", 0.2495, 0.2495, 0.5], ["Mg", "8s", 0.2499, 0, 0.2501], ["Mg", "8t", 0.2485, 0.5, 0.2503], ["Mn", "1c", 0.5, 0.5, 0], ["V", "1d", 0.5, 0.5, 0.5], ["O", "2g", 0, 0, 0.2502], ["O", "2h", 0.5, 0.5, 0.2512], ["O", "4i", 0, 0.5, 0.2506], ["O", "4l", 0.2489, 0, 0], ["O", "4m", 0.2494, 0, 0.5], ["O", "4n", 0.2426, 0.5, 0], ["O", "4o", 0.2451, 0.5, 0.5], ["O", "8r", 0.2503, 0.2503, 0.25]], "relaxed_in": "r²SCAN+U (U = 1.7 eV on Mn and 1 eV on V)", "starting_structure": "a calculated one from the Materials Project"}, "values": {"filled_shells": {"Mn 3d": {"electrons_per_atom": 5.2, "centre_eV": -3.64, "lower_mark_eV": -6.6, "upper_mark_eV": -1.2}, "V 3d": {"electrons_per_atom": 3.6, "centre_eV": -1.1, "lower_mark_eV": -6.0, "upper_mark_eV": 0.0}, "O 2p": {"electrons_per_atom": 5.5, "centre_eV": -4.95, "lower_mark_eV": -6.9, "upper_mark_eV": -3.7}}, "shares_within_0.3_eV_of_the_valence_band_top_percent": {"V 3d": 86, "O 2p": 12, "the rest": 2}, "shares_within_0.3_eV_of_the_conduction_band_bottom_percent": {"O 2p": 3, "the rest": 97}, "shares_of_the_highest_filled_state_percent": {"V 3d": 86, "O 2p": 13, "the rest": 2}, "shares_of_the_lowest_empty_state_percent": {"the rest": 100}, "other_spins_edge_below_the_valence_band_top_eV": 1.02, "other_spins_edge_above_the_conduction_band_bottom_eV": 0.03, "top_and_bottom_have_opposite_spins": true}, "ground_state": {"method": "r²SCAN+U", "program": "our DFT code", "energy_above_hull_meV_per_atom": 10, "magnetic_order": "ferrimagnetic", "kind_of_order_is_decided_in_this_method": false}, "notes_on_the_results": {"notes": ["The rest of the states lies in shells that aren't named, such as most elements' outer s, or in no orbital, as between the atoms. At the conduction-band bottom it is so large that the named shells are a poor description. Most metals' empty p shells aren't projected on, so their neighbours' counts and shares take in part of that weight.", "The remaining notes are on the crystal's structure and ground state.", "The lowest calculated mixture of competing phases rests on the fitted energy of Mn, with which that metal's compounds are usually off by 0.1 eV for each of its atoms, and seldom by over 0.3. Alloys and other metal-rich compounds of Mn are left out in r²SCAN+U, and one of them might lower the mixture.", "The magnetic order is undecided, since the lowest states are too close to rank with confidence."]}, "run_times": {"this_property": ["Our DFT code, r²SCAN+U single point with density of states (64 atoms, 3×3×3 k-mesh, 7×7×7 k-mesh for the density of states, spin-polarised): 4.2 min on 16 vCPUs (Intel Xeon)."]}}